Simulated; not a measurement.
{"formula": "ScTiGe", "space_group": "P4/nmm", "property": "magnetic moments under pressure", "method": {"name": "r²SCAN, from cells of slightly less and more volume with the shape and atoms relaxed, at 0 K", "program": "dft", "known_error": "In our tests of r²SCAN on three strongly magnetic metals, the net moment's fall with pressure was within 12% of the measured one in two of them, but three times too small in YFe₂, and in 29 crystals whose d ln m/d ln V was 1 or more, another meta-GGA found no magnetic order in half, and typically differed by a factor of two in the rest."}, "notes": ["The remaining notes are on the crystal's structure and ground state.", "r²SCAN can give a metal moments that are too large, or that the real one lacks, and can choose the wrong order."], "caution": "The crystal's structure or ground state is in some doubt; see the notes after the results.", "values": {"log_moment_slope_with_log_volume": 1.12, "hydrostatic_bulk_modulus_GPa": 103}, "structure": {"origin_choice": 2, "cell": {"a": 3.904, "c": 7.318}, "sites": [["Sc", "2c", 0.25, 0.25, 0.3454], ["Ti", "2a", 0.75, 0.25, 0], ["Ge", "2c", 0.25, 0.25, 0.7364]], "relaxed_in": "r²SCAN", "starting_structure": "a calculated one from the Open Quantum Materials Database"}, "ground_state": {"method": "r²SCAN", "program": "dft", "energy_above_hull_meV_per_atom": 0, "magnetic_order": "antiferromagnetic", "kind_of_order_is_decided_in_this_method": false}, "notes_on_the_results": {"notes": ["With 2% less and more volume (steps of 0.02 in ln V), and the shape and atoms relaxed, in the same magnetic order, the pressure changes by +2.15 and −1.99 GPa, which is a bulk modulus of 103 GPa. Each 1% of volume changes a by 0.35% and c by 0.30%.", "The integral of the spin density's size, which is 0.33 μB per atom, changes by −2.22% when squeezed and by +2.27% when stretched, so d ln m/d ln V is 1.12.", "The remaining notes are on the crystal's structure and ground state.", "The magnetic order is undecided, since the lowest states are too close to rank with confidence.", "In its magnetic order, a distortion shifts atoms by up to 0.02 Å, which is averaged out in the structure that is given."]}, "run_times": {"this_property": ["r²SCAN relaxation in a fixed cell, 6 runs (24 atoms, 210 k-points, spin-polarised): from 2.4 min (3 steps) to 5.4 min (4 steps) on 16 vCPUs (Intel Xeon), summing to 24 min."]}}